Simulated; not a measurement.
{"formula": "Sr3Mn2MoO9", "space_group": "P-3m1", "property": "Bader charges", "method": {"name": "r²SCAN+U (U = 1.7 eV on Mn and 2.7 eV on Mo), with Bader's analysis of the density", "program": "our DFT code", "known_error": "In our tests on over 100 crystals, our DFT code's and VASP's mean charges of an element differed by 0.01 e in the median, and by about 0.3 e at most, in perchlorates, where our DFT code's match a calculation with all the electrons."}, "notes": ["A Bader charge is not an oxidation state: in a salt it's usually smaller, and in an alloy it also counts how the atoms share the space.", "Our own script averages the atoms' charges, and gives any maximum of the density on a bond between two like atoms of a non-metal or metalloid to those atoms.", "Electrons between the atoms, as in an electride, count as an atom's unless the density has a maximum there.", "The remaining notes are on the crystal's structure and ground state.", "r²SCAN+U can choose the wrong magnetic order, or give one to a crystal that really has none."], "caution": "The crystal's structure or ground state is in some doubt; see the notes after the results.", "values": {"mean_charges_e": {"Sr": 1.64, "Mn": 1.81, "Mo": 2.89, "O": -1.27}, "mean_basin_volumes_Å3": {"Sr": 15.8, "Mn": 7.5, "Mo": 8.1, "O": 12.5}}, "structure": {"cell": {"a": 5.556, "c": 6.843}, "sites": [["Sr", "1a", 0, 0, 0], ["Sr", "2d", "1/3", "2/3", 0.3154], ["Mn", "2d", "1/3", "2/3", 0.8415], ["Mo", "1b", 0, 0, 0.5], ["O", "3e", 0.5, 0, 0], ["O", "6i", 0.1621, 0.8379, 0.6606]], "relaxed_in": "r²SCAN+U (U = 1.7 eV on Mn and 2.7 eV on Mo)", "starting_structure": "a calculated one from the Alexandria database"}, "ground_state": {"method": "r²SCAN+U", "program": "our DFT code", "energy_above_hull_meV_per_atom": 9, "magnetic_order": "ferromagnetic", "kind_of_order_is_decided_in_this_method": false}, "notes_on_the_results": {"notes": ["The remaining notes are on the crystal's structure and ground state.", "The Mn ions lie on a symmetry axis and, by a rough count from the net moment, may have their d level partly filled, and no run started from a Jahn–Teller distortion that alternates from ion to ion. So r²SCAN+U could have missed a gap that needs such a distortion, or an order of the orbitals or charges.", "The crystal comes out as a metal with its U, which suits insulators: a U favours moments, and an order of charges or orbitals that would open a gap can be missed."]}, "run_times": {"this_property": ["Our DFT code, r²SCAN+U single point with Bader charges (15 atoms, 486 k-points, spin-polarised): 29 s on 16 vCPUs (AMD EPYC)."]}}